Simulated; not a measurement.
{"formula": "LaPdO3", "space_group": "R-3c", "property": "electric field gradients and quadrupole couplings", "method": {"name": "r²SCAN", "program": "dft", "known_error": "In our tests on 74 crystals, none a known magnet or with a U, 83 quadrupole couplings lay typically 10% from the measured ones, but small ones can be far off, and in four salts with nearly degenerate d orbitals Fe's Mössbauer splittings were mostly 1.6 to 3 times too large."}, "notes": ["The gradients are for atoms at rest. Vzz is the tensor's principal value of largest size. A coupling is the size of eQVzz/h, for the isotope's tabulated quadrupole moment Q (Stone, IAEA, INDC(NDS)-0833, 2021).", "The gradients are those of the magnetic state, whose order, uneven filling of the orbitals or slight distortion can give a site a gradient or an asymmetry that the structure's symmetry forbids. Where it makes a site's atoms differ, the largest is given. An NQR line leaves out the hyperfine field of that order, which would split it.", "The remaining notes are on the crystal's structure and ground state.", "Without a U, r²SCAN can turn an insulating oxide or halide with moments into a metal.", "r²SCAN can give a metal moments that are too large, or that the real one lacks, and can choose the wrong order."], "caution": "Some of these results are doubtful; see the notes after them.", "structure": {"cell": {"a": 5.794, "c": 13.262}, "sites": [["La", "6a", 0, 0, 0.25], ["Pd", "6b", 0, 0, 0], ["O", "18e", 0.4116, 0, 0.25]], "relaxed_in": "r²SCAN", "starting_structure": "a calculated one from the Alexandria database"}, "values": {"sites": {"La": {"Vzz_1e21_V_per_m2": 12.8, "asymmetry": 0.0, "Vzz_axis": "along c", "isotope": "139La", "quadrupole_coupling_size_MHz": 64.0, "highest_NQR_line_MHz": 13.7}, "Pd": {"Vzz_1e21_V_per_m2": null}, "O": {"Vzz_1e21_V_per_m2": 13.4, "asymmetry": 0.04, "isotope": "17O", "quadrupole_coupling_size_MHz": 8.28, "highest_NQR_line_MHz": 2.48}}}, "ground_state": {"method": "r²SCAN", "program": "dft", "energy_above_hull_meV_per_atom": 62, "magnetic_order": "ferromagnetic", "kind_of_order_is_decided_in_this_method": false}, "notes_on_the_results": {"notes": ["In 10²¹ V/m², Vzz comes out as −0.53 (asymmetry 0.00) at Pd. That isn't given as a value, since it's what is left of large parts that cancel, on which our codes have disagreed.", "At O, a coarser mesh of k-points may change the gradient by up to a quarter, or by 0.04 × 10²¹ V/m² where it is small.", "The remaining notes are on the crystal's structure and ground state.", "Another structure of this formula, a measured one (COD 4123966) in space group Pnma, lies 20 meV per atom below the crystal.", "The magnetic order is undecided, since the lowest states are too close to rank with confidence."]}, "run_times": {"this_property": ["r²SCAN single point with electric field gradients, 2 runs (10 atoms, spin-polarised): 21 s (12×12×12 k-mesh) and 1.8 min (15×15×15 k-mesh) on 16 vCPUs."]}}